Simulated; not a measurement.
{"formula": "Pd3Zn", "space_group": "I4/mmm", "property": "relaxed structure and formation energy", "method": {"name": "r²SCAN", "program": "dft", "known_error": "On alloys and other crystals with few anions or none in our tests, it missed measured formation enthalpies by 0.05 eV per atom and volumes by 1.5% on average. Its competing phases and elements may have used any of our builds. Put on one zero, their energies agreed within 0.13 meV per atom in nine of ten, but about one magnetic run in fifty ended in another state."}, "notes": ["A learned potential took the relaxation's first steps, and DFT finished it. No distortion of lower symmetry was looked for, except any that an order of spins or orbitals brings, so the crystal may be unstable against one.", "The hull is built from a list of measured and predicted phases of these elements, in the same method. Most of those were relaxed by a learned potential and then loosely by DFT, which in a few left the potential's cell as it was.", "In our tests the cohesive energies of 22 transition metals missed by 0.4 eV per atom on average, and a compound carries its elements' errors in proportion.", "The states at the Fermi level are averaged over about 0.1 eV.", "A label such as Pd1 counts that element's sites, in the structure's order.", "The formation energy is relative to fcc Pd (ferromagnetic in r²SCAN, unlike the real metal; the moments lower that metal by about 10 meV per Pd atom) and hcp Zn.", "The relaxed crystal is itself among the listed phases, one from the Materials Project."], "values": {"formation_energy_eV_per_atom": -0.338, "energy_above_hull_meV_per_atom": 24, "cohesive_energy_eV_per_atom": 3.78, "band_gap_eV": 0.0, "states_at_fermi_level_per_eV_per_atom": 0.56, "unenhanced_sommerfeld_coefficient_mJ_per_K2_per_mol_of_atoms": 1.33, "density_g_per_cm3": 10.99, "volume_Å3_per_atom": 14.54, "magnetic_order": "none", "dimensions_of_bonding": 3, "is_polar": false, "nearest_neighbours_Å": {"Pd–Pd": 2.73, "Pd–Zn": 2.73}, "neighbours": {"Pd1": "8 Pd at 2.73 Å and 4 Zn at 2.76 Å [cuboctahedron]", "Pd2": "8 Pd (4 at 2.73 and 4 at 2.76 Å) and 4 Zn at 2.73 Å [cuboctahedron]", "Zn": "12 Pd (8 at 2.73 and 4 at 2.76 Å) [cuboctahedron]"}, "shortest_distances_of_other_pairs_Å": {"Zn–Zn": 3.9}, "lowest_mixture_of_other_formulas": [{"formula": "Pd2Zn", "space_group": "Pnma", "share_of_atoms": 0.625, "formation_energy_eV_per_atom": -0.48, "structure_is_from": "the Materials Project"}, {"formula": "Pd8Zn", "space_group": "I4/mmm", "share_of_atoms": 0.375, "formation_energy_eV_per_atom": -0.166, "structure_is_from": "OQMD"}], "energy_above_that_mixture_meV_per_atom": 24}, "structure": {"cell": {"a": 3.9, "c": 7.643}, "sites": [["Pd", "2a", 0, 0, 0], ["Pd", "4d", 0, 0.5, 0.25], ["Zn", "2b", 0, 0, 0.5]], "relaxed_in": "r²SCAN", "before_relaxation": {"source": "a calculated one from the Materials Project", "space_group": "I4/mmm", "cell": {"a": 3.908, "c": 7.649}, "sites": [["Pd", "2a", 0, 0, 0], ["Pd", "4d", 0, 0.5, 0.25], ["Zn", "2b", 0, 0, 0.5]]}}, "notes_on_the_results": {"notes": ["No lower state came from starting with parallel spins."]}, "run_times": {"relaxation_and_ground_state": ["The learned potential PET-MAD, first guess at the structure, which DFT may not use (4 atoms): 9 s on 4 vCPUs (Intel Xeon).", "r²SCAN single point, 4 runs (4 atoms): from 3 s (600 k-points, light settings) to 7 s (600 k-points, spin-polarised, light settings) on 4 vCPUs (Intel Xeon 6975P-C), summing to 20 s.", "r²SCAN relaxation, 2 runs (4 atoms): 11 s (800 k-points, 5 steps) and 31 s (3,456 k-points, 7 steps) on 4 vCPUs.", "r²SCAN single point with band energies (4 atoms, 800 k-points, bands at 301 k-points): 9 s on 4 vCPUs (AMD EPYC).", "Together these used 5.3 vCPU-minutes."]}}